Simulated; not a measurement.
{"formula": "LiHgPO4", "space_group": "P-42_1m", "property": "orbital make-up of the electronic states", "method": {"name": "r²SCAN, with Löwdin's projections of the states", "program": "our DFT code", "known_error": "In our tests on 61 crystals, our DFT code and VASP agreed within 0.05 eV on a centre and 1 point on a share nine times in ten, but another choice of orbitals often changes a share by 10 to 60% of itself, and typically moves a centre by 0.1 eV, or by 0.3 for an early metal's d and 0.7 for a metal's p."}, "notes": ["Our DFT code projects the states on free atoms' orbitals, made orthogonal by Löwdin's method, and our own script averages over energy, so counts and shares are approximate.", "A shell's centre is the mean energy of the middle 80% of its filled states, over all its element's atoms, and its marks are the means around their 10% and 90% points. Its count includes its share of the bonds, so a formally empty shell has one too.", "What a shell has below the lowest energy that is counted, as in the 2s bands of N, O and F, is left out, so its count can be short.", "Energies are from the valence-band top, and states are counted down to −12 eV, or −17 for Hg 5d. A shell may have gaps between its marks, so its centre is a mean and needn't be a level. Weight in a distant band can pull a mark far out, and the centre too.", "The shares of the highest filled and the lowest empty state are means over any states that are degenerate with them. Those within 0.3 eV can differ, since a flatter band nearby can outweigh that state.", "These states are calculated without spin–orbit coupling, which would split Hg 5d.", "The remaining notes are on the crystal's structure and ground state.", "The gap in r²SCAN is typically 20 to 30% too narrow, by our tests."], "caution": "Some of these results are doubtful; see the notes after them.", "values": {"filled_shells": {"Hg 5d": {"electrons_per_atom": 9.8, "centre_eV": -4.87, "lower_mark_eV": -6.4, "upper_mark_eV": -2.7}, "P 3p": {"electrons_per_atom": 1.1, "centre_eV": -5.13, "lower_mark_eV": -6.8, "upper_mark_eV": -2.9}, "O 2p": {"electrons_per_atom": 5.1, "centre_eV": -2.96, "lower_mark_eV": -6.6, "upper_mark_eV": -0.7}}, "shares_within_0.3_eV_of_the_valence_band_top_percent": {"O 2p": 81, "Hg 5d": 14, "the rest": 6}, "shares_within_0.3_eV_of_the_conduction_band_bottom_percent": {"O 2p": 12, "Hg 5d": 6, "P 3p": 1, "the rest": 81}, "shares_of_the_highest_filled_state_percent": {"O 2p": 79, "Hg 5d": 14, "the rest": 7}, "shares_of_the_lowest_empty_state_percent": {"O 2p": 9, "Hg 5d": 6, "P 3p": 1, "the rest": 84}}, "structure": {"cell": {"a": 4.606, "c": 8.086}, "sites": [["Li", "2a", 0, 0, 0], ["Hg", "2c", 0, 0.5, 0.3363], ["P", "2c", 0, 0.5, 0.7621], ["O", "4e", 0.1836, 0.6836, 0.6396], ["O", "4e", 0.3072, 0.8072, 0.1287]], "relaxed_in": "r²SCAN", "starting_structure": "a measured one from the Crystallography Open Database"}, "ground_state": {"method": "r²SCAN", "program": "our DFT code", "energy_above_hull_meV_per_atom": 0, "magnetic_order": "none"}, "notes_on_the_results": {"notes": ["The rest of the states lies in shells that aren't named, such as most elements' outer s, or in no orbital, as between the atoms. At the conduction-band bottom it is so large that the named shells are a poor description. Most metals' empty p shells aren't projected on, so their neighbours' counts and shares take in part of that weight."]}, "run_times": {"this_property": ["Our DFT code, r²SCAN single point with density of states (14 atoms, 108 k-points, 1,008-point k-mesh for the density of states): 16 s on 16 vCPUs (AMD EPYC)."]}}